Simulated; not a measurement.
{"material": "amorphous Sr₀.₈Hf₀.₂O₁.₂ on InGaP₂", "family": "amorphous insulators on silicon, germanium and other cubic channels", "design": {"channel": "InGaP2", "host": "Sr", "guest": "Hf", "share": 0.2, "nitrogen": 0}, "what": "one periodic stack of amorphous Sr₀.₈Hf₀.₂O₁.₂ and InGaP₂(001), with two interfaces", "formula": "Ga24Hf12In24Sr48O84P40", "method": "A stack is periodic, with two abrupt interfaces on InGaP₂(001), and has no native oxide, interlayer, hydrogen or fixed charge. Both of the channel's faces end in Ga and In. The insulator has just enough extra anions to take the electrons of the faces' cut bonds. The channel is an unstrained, ordered cell of eight atoms, and not a random alloy. The insulator was melted and quenched between the faces by the learned potential PET-MAD, with every mass set to 25 u, under restraints that keep the channel whole, its back bonds free of anions, the anions apart and the film unpolarised. Then r²SCAN relaxed it for up to about eight steps at one k-point, with the channel's inner planes held, and lined up the two sides by the potentials at their atoms. The insulator's edges are medians over 6 cells of the glass alone, which PET-MAD quenched and r²SCAN relaxed. They are from PBE0 with 1/ε∞ of exact exchange, in one snapshot of PET-MAD's zero-point and 300 K vibrations. The channel's edges are HSE06's at r²SCAN's lattice, with the valence edge raised as spin–orbit coupling raises r²SCAN's. The code is our DFT code, but for the channel's lattice and spin–orbit shift and the glass's ε∞, which are VASP's.", "check_against_measurements": {"summary": "This method failed its check, against internal photoemission from one group on 12 channels and photoemission from seven groups on silicon. Between channels, a change in the insulator's conduction edge over the channel's valence edge was 0.68 eV off (root mean square), where 0.5 was allowed and predicting no change gives 0.70. A change of insulator was 0.69 eV off for electrons, against 0.64, and 0.87 for holes, against 0.92. Without silica, both were about twice as far off as predicting no change. Against internal photoemission, the conduction edges of insulators other than silica lay 0.5 eV too low on silicon, on average, and 0.5 eV too high on germanium. Barriers for holes were 0.7 eV too high on average, and Al₂O₃'s and HfO₂'s on silicon 0.9 to 2.3 eV too high. Nine of the alloy channels weren't compared, SiGe among them. The channel's gap, which the barrier for electrons subtracts, is unchecked, as are the density, the permittivity and the bonds.", "properties": {}}, "caveats": ["The potential feels no long-range field, and it sets where the ions near the interface end up, and so the interface's dipole. Melting eight pairs again in r²SCAN moved their mean barriers by up to 0.7 eV, and the standard errors leave that out.", "A stack has a gap if r²SCAN gives it over 0.3 eV at its one k-point. The others are averaged in, and the mean is unsound if they are the majority.", "By our own rule, a cell is partly crystallised if its cations' strongest Bragg peak is over half a perfect crystal's. Glassy ones have 0.15 to 0.4 of it, and some lie between.", "The hybrid's gaps of these glasses can miss those of real films by about 2 eV either way. Silica's is 9.9 eV against a measured 8.9 (Afanas'ev and Stesmans, 2000)."], "this_stack": {"electron_barrier_ev": 1.265, "hole_barrier_ev": 1.811, "r2scan_gap_at_one_k_point_ev": 1.882}, "mean_of_all_stacks": {"electron_barrier_ev": 1.341, "hole_barrier_ev": 1.735, "percent_with_a_gap": 100.0}, "partly_crystallised": false, "strongest_bragg_peak_of_the_cations": 0.208, "mean_atom_of_the_channel_faces": {"bonds_to_insulator_anions": 2.0, "bonds_to_insulator_cations": 0.0, "bonds_along_the_face": 0.0, "share_with_under_four_bonds": 0.062}, "largest_force_left_ev_angstrom": 0.171, "quench_ps": 13.8, "structure_from_learned_potential": {"lattice_angstrom": [[11.355, 0.0, 0.0], [0.0, 11.355, 0.0], [0.0, 0.0, 37.555]], "sites_fractional": [["Ga", 0.9896, 0.0063, 0.3758], ["In", 0.224, 0.2155, 0.3802], ["Ga", 0.03, 0.5324, 0.3794], ["In", 0.2615, 0.7596, 0.3734], ["Ga", 0.4761, 0.9916, 0.366], ["In", 0.7055, 0.1969, 0.3811], ["Ga", 0.5175, 0.5041, 0.3733], ["In", 0.7803, 0.7861, 0.3878], ["P", 0.1138, 0.3736, 0.3434], ["P", 0.3712, 0.1333, 0.3362], ["P", 0.1104, 0.8766, 0.3398], ["P", 0.3917, 0.6226, 0.3386], ["P", 0.6211, 0.3636, 0.3417], ["P", 0.8735, 0.1288, 0.34], ["P", 0.6191, 0.8639, 0.3413], ["P", 0.8879, 0.6395, 0.3447], ["Ga", 0.997, 0.2529, 0.3035], ["In", 0.2441, 0.9964, 0.3007], ["Ga", 0.9981, 0.7512, 0.3025], ["In", 0.2471, 0.4938, 0.3029], ["Ga", 0.4985, 0.2526, 0.3012], ["In", 0.7472, 0.9954, 0.3022], ["Ga", 0.5052, 0.7491, 0.3014], ["In", 0.7571, 0.5046, 0.3048], ["P", 0.1144, 0.125, 0.2646], ["P", 0.3856, 0.375, 0.2646], ["P", 0.1144, 0.625, 0.2646], ["P", 0.3856, 0.875, 0.2646], ["P", 0.6144, 0.125, 0.2646], ["P", 0.8856, 0.375, 0.2646], ["P", 0.6144, 0.625, 0.2646], ["P", 0.8856, 0.875, 0.2646], ["Ga", 0.0, 0.0, 0.2268], ["In", 0.25, 0.25, 0.2268], ["Ga", 0.0, 0.5, 0.2268], ["In", 0.25, 0.75, 0.2268], ["Ga", 0.5, 0.0, 0.2268], ["In", 0.75, 0.25, 0.2268], ["Ga", 0.5, 0.5, 0.2268], ["In", 0.75, 0.75, 0.2268], ["P", 0.1144, 0.375, 0.189], ["P", 0.3856, 0.125, 0.189], ["P", 0.1144, 0.875, 0.189], ["P", 0.3856, 0.625, 0.189], ["P", 0.6144, 0.375, 0.189], ["P", 0.8856, 0.125, 0.189], ["P", 0.6144, 0.875, 0.189], ["P", 0.8856, 0.625, 0.189], ["Ga", 0.0, 0.25, 0.1512], ["In", 0.25, 0.0, 0.1512], ["Ga", 0.0, 0.75, 0.1512], ["In", 0.25, 0.5, 0.1512], ["Ga", 0.5, 0.25, 0.1512], ["In", 0.75, 0.0, 0.1512], ["Ga", 0.5, 0.75, 0.1512], ["In", 0.75, 0.5, 0.1512], ["P", 0.1144, 0.125, 0.1134], ["P", 0.3856, 0.375, 0.1134], ["P", 0.1144, 0.625, 0.1134], ["P", 0.3856, 0.875, 0.1134], ["P", 0.6144, 0.125, 0.1134], ["P", 0.8856, 0.375, 0.1134], ["P", 0.6144, 0.625, 0.1134], ["P", 0.8856, 0.875, 0.1134], ["Ga", 0.0004, 0.0002, 0.0735], ["In", 0.2495, 0.2482, 0.0749], ["Ga", 0.0009, 0.5035, 0.0746], ["In", 0.2547, 0.7441, 0.0749], ["Ga", 0.5057, 0.9937, 0.0782], ["In", 0.7553, 0.2455, 0.0739], ["Ga", 0.5035, 0.4971, 0.0767], ["In", 0.7597, 0.7457, 0.0741], ["P", 0.1185, 0.3825, 0.038], ["P", 0.3935, 0.115, 0.0421], ["P", 0.1255, 0.8765, 0.0366], ["P", 0.3918, 0.6134, 0.0377], ["P", 0.6197, 0.3809, 0.0385], ["P", 0.8816, 0.1172, 0.0307], ["P", 0.6197, 0.875, 0.0394], ["P", 0.8984, 0.6314, 0.0325], ["Ga", 0.9841, 0.278, 0.0022], ["In", 0.2889, 0.9745, 0.0021], ["Ga", 0.0489, 0.7377, 0.9952], ["In", 0.275, 0.4813, 0.9969], ["Ga", 0.5039, 0.2445, 0.0067], ["In", 0.708, 0.0121, 0.9943], ["Ga", 0.5131, 0.7395, 0.0037], ["In", 0.7445, 0.512, 0.9988], ["O", 0.1865, 0.8154, 0.7495], ["O", 0.1522, 0.6235, 0.9785], ["O", 0.6051, 0.1618, 0.9772], ["Sr", 0.7237, 0.9076, 0.6789], ["Sr", 0.0266, 0.1535, 0.5382], ["O", 0.784, 0.2358, 0.428], ["Sr", 0.809, 0.9741, 0.5803], ["O", 0.8815, 0.2414, 0.497], ["O", 0.6818, 0.0317, 0.4794], ["Sr", 0.2058, 0.5054, 0.6737], ["O", 0.4031, 0.8148, 0.6424], ["O", 0.9598, 0.4757, 0.4186], ["O", 0.1869, 0.0714, 0.5765], ["O", 0.7724, 0.8921, 0.7448], ["O", 0.5789, 0.5807, 0.8817], ["O", 0.4061, 0.8574, 0.5631], ["O", 0.8267, 0.1243, 0.6952], ["Sr", 0.1812, 0.0203, 0.7736], ["Sr", 0.8416, 0.0842, 0.7628], ["Sr", 0.9988, 0.3234, 0.8619], ["Sr", 0.0923, 0.3075, 0.7689], ["Sr", 0.4581, 0.9919, 0.6099], ["O", 0.3424, 0.0669, 0.7329], ["O", 0.5601, 0.7499, 0.7963], ["O", 0.1303, 0.3253, 0.7049], ["O", 0.8857, 0.6706, 0.6046], ["Sr", 0.5395, 0.9266, 0.4398], ["O", 0.7992, 0.0285, 0.8282], ["Sr", 0.969, 0.7171, 0.5446], ["Hf", 0.7512, 0.5215, 0.8807], ["Sr", 0.5269, 0.4072, 0.5409], ["Sr", 0.0419, 0.0298, 0.9346], ["O", 0.7863, 0.7027, 0.8745], ["Sr", 0.316, 0.6893, 0.5933], ["O", 0.0351, 0.1608, 0.6432], ["Sr", 0.9826, 0.7269, 0.8965], ["Sr", 0.6848, 0.5616, 0.4707], ["Sr", 0.6348, 0.1594, 0.8299], ["Sr", 0.1758, 0.9592, 0.4474], ["Sr", 0.0516, 0.4639, 0.9431], ["Sr", 0.8576, 0.382, 0.55], ["O", 0.9207, 0.1433, 0.8875], ["Sr", 0.2365, 0.9244, 0.5292], ["Sr", 0.0826, 0.72, 0.7977], ["Sr", 0.3218, 0.2206, 0.6892], ["Sr", 0.0126, 0.2875, 0.4457], ["O", 0.16, 0.11, 0.4898], ["Sr", 0.6777, 0.6526, 0.5781], ["O", 0.4069, 0.843, 0.9796], ["O", 0.6972, 0.9649, 0.9422], ["O", 0.3788, 0.4178, 0.8507], ["O", 0.3231, 0.3656, 0.5304], ["Hf", 0.5088, 0.3994, 0.6289], ["O", 0.0788, 0.2413, 0.9634], ["O", 0.8732, 0.3548, 0.6766], ["Hf", 0.9817, 0.2212, 0.6901], ["Sr", 0.2686, 0.2673, 0.5906], ["O", 0.9039, 0.9118, 0.4064], ["O", 0.2836, 0.067, 0.6457], ["O", 0.3327, 0.3778, 0.6419], ["Sr", 0.7778, 0.2254, 0.9359], ["Sr", 0.8089, 0.5461, 0.6534], ["O", 0.2648, 0.438, 0.9425], ["O", 0.8763, 0.5628, 0.5084], ["O", 0.6663, 0.0027, 0.6255], ["O", 0.7479, 0.4454, 0.8328], ["O", 0.7604, 0.8277, 0.5375], ["O", 0.844, 0.1795, 0.5746], ["O", 0.6189, 0.6456, 0.976], ["Sr", 0.3081, 0.2056, 0.8526], ["Sr", 0.0164, 0.6216, 0.4616], ["O", 0.2777, 0.2829, 0.4273], ["O", 0.4983, 0.8151, 0.7135], ["O", 0.1779, 0.6306, 0.8849], ["O", 0.0934, 0.1011, 0.4018], ["O", 0.3069, 0.6485, 0.8153], ["Sr", 0.5339, 0.5466, 0.82], ["O", 0.1787, 0.6214, 0.5447], ["O", 0.1405, 0.6557, 0.634], ["Hf", 0.1239, 0.0259, 0.6251], ["O", 0.2581, 0.0623, 0.9536], ["O", 0.673, 0.4963, 0.7594], ["O", 0.0743, 0.3564, 0.5552], ["O", 0.1693, 0.2798, 0.8958], ["O", 0.0157, 0.8979, 0.5972], ["Sr", 0.9886, 0.8769, 0.7219], ["O", 0.5757, 0.3171, 0.6696], ["Sr", 0.2712, 0.7513, 0.9327], ["O", 0.3814, 0.3124, 0.9826], ["O", 0.3823, 0.9594, 0.4812], ["Sr", 0.8421, 0.8881, 0.4755], ["Sr", 0.2988, 0.4872, 0.4325], ["Sr", 0.4798, 0.4215, 0.9145], ["Hf", 0.0074, 0.7627, 0.6349], ["Sr", 0.2951, 0.9055, 0.6919], ["O", 0.4799, 0.5815, 0.6236], ["O", 0.7135, 0.7596, 0.4386], ["O", 0.0316, 0.8181, 0.9533], ["O", 0.098, 0.9002, 0.6638], ["O", 0.51, 0.5233, 0.4194], ["O", 0.9053, 0.7498, 0.6776], ["O", 0.046, 0.9219, 0.8781], ["O", 0.3726, 0.8966, 0.3947], ["Sr", 0.3707, 0.7054, 0.7546], ["Sr", 0.3473, 0.1917, 0.4823], ["O", 0.6783, 0.4428, 0.601], ["O", 0.0841, 0.154, 0.8217], ["O", 0.5758, 0.0769, 0.3968], ["Sr", 0.5471, 0.8321, 0.5195], ["O", 0.8853, 0.6422, 0.782], ["Sr", 0.6786, 0.7057, 0.7389], ["Sr", 0.4224, 0.8417, 0.8404], ["Sr", 0.7776, 0.8188, 0.8129], ["O", 0.5725, 0.6111, 0.5231], ["O", 0.145, 0.4608, 0.476], ["O", 0.6455, 0.1685, 0.7688], ["O", 0.8704, 0.3758, 0.9784], ["Hf", 0.2422, 0.5273, 0.8475], ["Hf", 0.1767, 0.4591, 0.527], ["Sr", 0.5207, 0.0013, 0.7594], ["O", 0.4458, 0.0487, 0.8234], ["O", 0.4005, 0.2132, 0.9098], ["Hf", 0.8179, 0.4821, 0.7855], ["O", 0.1585, 0.6267, 0.4006], ["O", 0.0387, 0.1158, 0.7341], ["O", 0.4823, 0.2774, 0.592], ["O", 0.8904, 0.341, 0.765], ["Hf", 0.4838, 0.6904, 0.6694], ["O", 0.9218, 0.5007, 0.8952], ["Hf", 0.2582, 0.2506, 0.9409], ["Sr", 0.6992, 0.3043, 0.7212], ["Sr", 0.7462, 0.2138, 0.6312], ["O", 0.689, 0.3823, 0.9087], ["Hf", 0.9711, 0.0335, 0.8451], ["O", 0.6091, 0.3122, 0.4914], ["Hf", 0.7286, 0.1991, 0.4764], ["Sr", 0.4751, 0.0251, 0.9344], ["O", 0.3731, 0.6004, 0.7002], ["O", 0.0507, 0.8315, 0.4888], ["Sr", 0.631, 0.7659, 0.9183], ["O", 0.6578, 0.678, 0.6739], ["O", 0.1149, 0.4564, 0.8191], ["O", 0.4406, 0.8445, 0.9008], ["O", 0.9981, 0.9138, 0.8014]]}, "structure_after_r2scan": {"lattice_angstrom": [[11.355, 0.0, 0.0], [0.0, 11.355, 0.0], [0.0, 0.0, 37.555]], "sites_fractional": [["Ga", 0.9866, 0.0059, 0.3756], ["In", 0.2198, 0.2135, 0.3806], ["Ga", 0.0307, 0.538, 0.3802], ["In", 0.2631, 0.7635, 0.3742], ["Ga", 0.4779, 0.9911, 0.3662], ["In", 0.7034, 0.2014, 0.3815], ["Ga", 0.5105, 0.504, 0.374], ["In", 0.7707, 0.793, 0.3898], ["P", 0.113, 0.3754, 0.3436], ["P", 0.3711, 0.1341, 0.3369], ["P", 0.1094, 0.877, 0.34], ["P", 0.3909, 0.6261, 0.3384], ["P", 0.6172, 0.3659, 0.3419], ["P", 0.8722, 0.1321, 0.3403], ["P", 0.6183, 0.8641, 0.3406], ["P", 0.8853, 0.6436, 0.3461], ["Ga", 0.9976, 0.2539, 0.3036], ["In", 0.2445, 0.997, 0.3012], ["Ga", 0.9972, 0.7507, 0.3029], ["In", 0.2475, 0.4944, 0.3033], ["Ga", 0.4979, 0.2528, 0.3014], ["In", 0.748, 0.9966, 0.3025], ["Ga", 0.505, 0.7494, 0.301], ["In", 0.7572, 0.5055, 0.3058], ["P", 0.1144, 0.125, 0.2646], ["P", 0.3856, 0.375, 0.2646], ["P", 0.1144, 0.625, 0.2646], ["P", 0.3856, 0.875, 0.2646], ["P", 0.6144, 0.125, 0.2646], ["P", 0.8856, 0.375, 0.2646], ["P", 0.6144, 0.625, 0.2646], ["P", 0.8856, 0.875, 0.2646], ["Ga", 0.0, 0.0, 0.2268], ["In", 0.25, 0.25, 0.2268], ["Ga", 0.0, 0.5, 0.2268], ["In", 0.25, 0.75, 0.2268], ["Ga", 0.5, 0.0, 0.2268], ["In", 0.75, 0.25, 0.2268], ["Ga", 0.5, 0.5, 0.2268], ["In", 0.75, 0.75, 0.2268], ["P", 0.1144, 0.375, 0.189], ["P", 0.3856, 0.125, 0.189], ["P", 0.1144, 0.875, 0.189], ["P", 0.3856, 0.625, 0.189], ["P", 0.6144, 0.375, 0.189], ["P", 0.8856, 0.125, 0.189], ["P", 0.6144, 0.875, 0.189], ["P", 0.8856, 0.625, 0.189], ["Ga", 0.0, 0.25, 0.1512], ["In", 0.25, 0.0, 0.1512], ["Ga", 0.0, 0.75, 0.1512], ["In", 0.25, 0.5, 0.1512], ["Ga", 0.5, 0.25, 0.1512], ["In", 0.75, 0.0, 0.1512], ["Ga", 0.5, 0.75, 0.1512], ["In", 0.75, 0.5, 0.1512], ["P", 0.1144, 0.125, 0.1134], ["P", 0.3856, 0.375, 0.1134], ["P", 0.1144, 0.625, 0.1134], ["P", 0.3856, 0.875, 0.1134], ["P", 0.6144, 0.125, 0.1134], ["P", 0.8856, 0.375, 0.1134], ["P", 0.6144, 0.625, 0.1134], ["P", 0.8856, 0.875, 0.1134], ["Ga", 0.9985, 0.0014, 0.0736], ["In", 0.2479, 0.2489, 0.075], ["Ga", 0.0008, 0.5033, 0.0748], ["In", 0.2534, 0.7453, 0.0752], ["Ga", 0.5047, 0.9944, 0.0782], ["In", 0.7536, 0.2462, 0.0738], ["Ga", 0.5025, 0.4975, 0.0769], ["In", 0.7576, 0.7476, 0.0743], ["P", 0.1141, 0.38, 0.0379], ["P", 0.3907, 0.1137, 0.0422], ["P", 0.1239, 0.8774, 0.0372], ["P", 0.3892, 0.6133, 0.0382], ["P", 0.6151, 0.3793, 0.0383], ["P", 0.8773, 0.1168, 0.0308], ["P", 0.6178, 0.8768, 0.0393], ["P", 0.897, 0.6322, 0.0335], ["Ga", 0.9762, 0.2784, 0.0017], ["In", 0.2873, 0.9722, 0.0017], ["Ga", 0.0466, 0.7378, 0.9966], ["In", 0.2697, 0.4812, 0.998], ["Ga", 0.4993, 0.2419, 0.0063], ["In", 0.7028, 0.0148, 0.9934], ["Ga", 0.5108, 0.7398, 0.0047], ["In", 0.7432, 0.5129, 0.0006], ["O", 0.1627, 0.8275, 0.7588], ["O", 0.1467, 0.6223, 0.98], ["O", 0.5998, 0.1641, 0.9757], ["Sr", 0.7169, 0.9381, 0.679], ["Sr", 0.0053, 0.1555, 0.5427], ["O", 0.7731, 0.2547, 0.4283], ["Sr", 0.7746, 0.9921, 0.5801], ["O", 0.8838, 0.2378, 0.496], ["O", 0.664, 0.0608, 0.4807], ["Sr", 0.165, 0.5187, 0.6727], ["O", 0.3595, 0.8311, 0.6461], ["O", 0.9711, 0.4778, 0.42], ["O", 0.1649, 0.0676, 0.5804], ["O", 0.7455, 0.9031, 0.746], ["O", 0.5725, 0.5745, 0.8915], ["O", 0.3889, 0.8644, 0.566], ["O", 0.7921, 0.1406, 0.697], ["Sr", 0.141, 0.0386, 0.773], ["Sr", 0.8151, 0.0951, 0.7639], ["Sr", 0.9863, 0.3216, 0.8626], ["Sr", 0.0718, 0.3237, 0.7678], ["Sr", 0.4255, 0.005, 0.6132], ["O", 0.3087, 0.0932, 0.7373], ["O", 0.5392, 0.7655, 0.801], ["O", 0.097, 0.3425, 0.7043], ["O", 0.8447, 0.6883, 0.6086], ["Sr", 0.5265, 0.9448, 0.4435], ["O", 0.7762, 0.044, 0.8324], ["Sr", 0.9317, 0.7278, 0.5471], ["Hf", 0.7353, 0.5178, 0.879], ["Sr", 0.5179, 0.4116, 0.5477], ["Sr", 0.0403, 0.0255, 0.9345], ["O", 0.7694, 0.7004, 0.8732], ["Sr", 0.2846, 0.7012, 0.5954], ["O", 0.0001, 0.169, 0.644], ["Sr", 0.9579, 0.724, 0.9012], ["Sr", 0.6752, 0.5736, 0.4784], ["Sr", 0.6188, 0.1878, 0.8349], ["Sr", 0.1543, 0.9612, 0.45], ["Sr", 0.0514, 0.4643, 0.9411], ["Sr", 0.8428, 0.392, 0.5453], ["O", 0.9207, 0.1372, 0.8911], ["Sr", 0.2156, 0.9247, 0.5317], ["Sr", 0.0646, 0.7559, 0.8125], ["Sr", 0.2964, 0.2418, 0.6913], ["Sr", 0.018, 0.2872, 0.4472], ["O", 0.1348, 0.1131, 0.4925], ["Sr", 0.6297, 0.6646, 0.5925], ["O", 0.4038, 0.8398, 0.9793], ["O", 0.6909, 0.9652, 0.9416], ["O", 0.3707, 0.4296, 0.8554], ["O", 0.3136, 0.3681, 0.5337], ["Hf", 0.4704, 0.4121, 0.6348], ["O", 0.0734, 0.239, 0.9638], ["O", 0.8398, 0.3682, 0.6784], ["Hf", 0.9491, 0.2357, 0.6909], ["Sr", 0.2451, 0.2684, 0.593], ["O", 0.8998, 0.9152, 0.4068], ["O", 0.2504, 0.0829, 0.6501], ["O", 0.2926, 0.392, 0.6419], ["Sr", 0.7717, 0.2232, 0.9329], ["Sr", 0.7739, 0.5631, 0.6611], ["O", 0.2656, 0.4421, 0.9436], ["O", 0.8661, 0.5731, 0.5079], ["O", 0.6362, 0.0197, 0.6265], ["O", 0.718, 0.4857, 0.8275], ["O", 0.7441, 0.8462, 0.5349], ["O", 0.8124, 0.1982, 0.5741], ["O", 0.6193, 0.6473, 0.9781], ["Sr", 0.2903, 0.22, 0.8516], ["Sr", 0.012, 0.6276, 0.4646], ["O", 0.2595, 0.2781, 0.4296], ["O", 0.4471, 0.8243, 0.7187], ["O", 0.1467, 0.6198, 0.89], ["O", 0.0896, 0.0996, 0.4018], ["O", 0.2875, 0.6583, 0.823], ["Sr", 0.5113, 0.5734, 0.8281], ["O", 0.1627, 0.6285, 0.5447], ["O", 0.105, 0.6698, 0.6319], ["Hf", 0.0925, 0.0328, 0.6293], ["O", 0.2521, 0.0614, 0.9537], ["O", 0.671, 0.5262, 0.7506], ["O", 0.061, 0.3598, 0.5556], ["O", 0.1576, 0.2975, 0.8976], ["O", 0.9748, 0.9144, 0.6016], ["Sr", 0.9537, 0.8375, 0.7329], ["O", 0.5203, 0.3301, 0.6776], ["Sr", 0.266, 0.7381, 0.934], ["O", 0.3737, 0.3059, 0.9825], ["O", 0.3589, 0.9676, 0.483], ["Sr", 0.8267, 0.9085, 0.4767], ["Sr", 0.2846, 0.4846, 0.4324], ["Sr", 0.4751, 0.4068, 0.916], ["Hf", 0.9725, 0.7737, 0.6377], ["Sr", 0.2601, 0.9259, 0.6969], ["O", 0.4406, 0.5959, 0.6282], ["O", 0.6984, 0.7761, 0.4403], ["O", 0.0291, 0.8192, 0.9545], ["O", 0.0634, 0.9084, 0.6681], ["O", 0.4942, 0.5166, 0.4201], ["O", 0.8821, 0.7399, 0.6822], ["O", 0.0256, 0.9032, 0.8723], ["O", 0.3747, 0.8987, 0.3951], ["Sr", 0.3305, 0.7051, 0.7583], ["Sr", 0.3187, 0.1915, 0.4861], ["O", 0.6375, 0.4566, 0.6108], ["O", 0.0641, 0.1563, 0.8246], ["O", 0.5771, 0.0773, 0.3964], ["Sr", 0.5298, 0.8307, 0.5229], ["O", 0.8875, 0.6688, 0.7824], ["Sr", 0.6309, 0.7333, 0.7391], ["Sr", 0.3972, 0.864, 0.8404], ["Sr", 0.7519, 0.8326, 0.8147], ["O", 0.5593, 0.6188, 0.5323], ["O", 0.1396, 0.461, 0.4785], ["O", 0.6226, 0.1887, 0.7726], ["O", 0.8628, 0.3752, 0.9778], ["Hf", 0.2265, 0.5275, 0.8523], ["Hf", 0.1679, 0.4637, 0.5294], ["Sr", 0.4878, 0.0316, 0.7634], ["O", 0.4295, 0.0692, 0.8268], ["O", 0.3841, 0.21, 0.909], ["Hf", 0.8032, 0.5143, 0.7821], ["O", 0.1583, 0.6338, 0.401], ["O", 0.0048, 0.1435, 0.7363], ["O", 0.4601, 0.2821, 0.5991], ["O", 0.8728, 0.3658, 0.7688], ["Hf", 0.4415, 0.7096, 0.6729], ["O", 0.8972, 0.4948, 0.8984], ["Hf", 0.2496, 0.2512, 0.9419], ["Sr", 0.6704, 0.3193, 0.7232], ["Sr", 0.7095, 0.2367, 0.6297], ["O", 0.6761, 0.3472, 0.8919], ["Hf", 0.9492, 0.0363, 0.846], ["O", 0.6503, 0.358, 0.5009], ["Hf", 0.7265, 0.2222, 0.4774], ["Sr", 0.4659, 0.0251, 0.9325], ["O", 0.3321, 0.6096, 0.7023], ["O", 0.031, 0.8391, 0.4911], ["Sr", 0.6195, 0.7651, 0.9196], ["O", 0.6176, 0.7122, 0.6728], ["O", 0.1149, 0.4436, 0.8226], ["O", 0.4284, 0.8414, 0.9001], ["O", 0.9615, 0.9336, 0.7992]]}, "definitions": "The barrier for holes is the channel's valence edge less the insulator's, and that for electrons is the insulator's conduction edge less the channel's. By our own rule, the glass's valence edge passes over one filled level for every 20 anions, which in oxides usually puts it 0.2 to 0.7 eV under the highest, and with nitrogen can put it further. Its conduction edge passes over up to as many empty levels that are spread over fewer than ten atoms.", "run_times": ["r²SCAN and HSE06 on the channel's crystal in our DFT code (8 atoms): 85 s on 16 vCPUs (Intel Xeon).", "melt, quench and vibrations of the glass with PET-MAD, 6 runs (99 atoms): 2,639 to 2,759 s each on 4 vCPUs (AMD EPYC).", "r²SCAN relaxation of the glass in our DFT code, 6 runs (99 atoms): 403 to 711 s each on 16 vCPUs (AMD EPYC).", "levels of the glass in our DFT code, once with HSE06 and twice with dielectric-dependent PBE0, 6 runs (99 atoms): 349 to 619 s each on 16 vCPUs (AMD EPYC).", "melt and quench of the insulator on the channel with PET-MAD, 10 runs (232 atoms): 530 to 2,420 s each on 16 vCPUs (AMD EPYC, Intel Xeon).", "r²SCAN relaxation of the stack in our DFT code, 10 runs (232 atoms): 257 to 887 s each on 16 vCPUs (AMD EPYC, Intel Xeon)."]}